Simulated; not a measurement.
{"formula": "Ca4SbAsO", "space_group": "I4mm", "property": "orbital make-up of the electronic states", "method": {"name": "r²SCAN, with Löwdin's projections of the states", "program": "our DFT code", "known_error": "In our tests on 61 crystals, our DFT code and VASP agreed within 0.05 eV on a centre and 1 point on a share nine times in ten, but another choice of orbitals often changes a share by 10 to 60% of itself, and typically moves a centre by 0.1 eV, or by 0.3 for an early metal's d and 0.7 for a metal's p."}, "notes": ["Our DFT code projects the states on free atoms' orbitals, made orthogonal by Löwdin's method, and our own script averages over energy, so counts and shares are approximate.", "A shell's centre is the mean energy of the middle 80% of its filled states, over all its element's atoms, and its marks are the means around their 10% and 90% points. Its count includes its share of the bonds, so a formally empty shell has one too.", "What a shell has below the lowest energy that is counted, as in the 2s bands of N, O and F, is left out, so its count can be short.", "Energies are from the valence-band top, and states are counted down to −12 eV, or −17 for Sb 5s and As 4s. A shell may have gaps between its marks, so its centre is a mean and needn't be a level. Weight in a distant band can pull a mark far out, and the centre too.", "The shares of the highest filled and the lowest empty state are means over any states that are degenerate with them. Those within 0.3 eV can differ, since a flatter band nearby can outweigh that state.", "The rest of the states lies in shells that aren't named, such as most elements' outer s, or in no orbital, as between the atoms. Most metals' empty p shells aren't projected on, so their neighbours' counts and shares take in part of that weight.", "The empty d shell of Ca is projected on for the shares, and not for the counts.", "The d shell of Ca is wide enough to take in part of the neighbours' states, so its weight in the filled states can be too high.", "These states are calculated without spin–orbit coupling, which would split Sb 5p.", "The remaining notes are on the crystal's structure and ground state.", "The gap in r²SCAN is typically 20 to 30% too narrow, by our tests.", "With spin–orbit coupling a gap in r²SCAN is usually too narrow, so it needn't be nearer the real one than the gap without."], "structure": {"cell": {"a": 4.594, "c": 16.121}, "sites": [["Ca", "2a", 0, 0, 0], ["Ca", "2a", 0, 0, 0.3458], ["Ca", "4b", 0, 0.5, 0.1581], ["Sb", "2a", 0, 0, 0.8026], ["As", "2a", 0, 0, 0.5286], ["O", "2a", 0, 0, 0.1462]], "relaxed_in": "r²SCAN", "starting_structure": "a calculated one, made by putting other elements into a structure from the Materials Project or the Crystallography Open Database and relaxing it with the learned potential PET-OMat"}, "values": {"filled_shells": {"Sb 5s": {"electrons_per_atom": 1.8, "centre_eV": -8.29, "lower_mark_eV": -8.5, "upper_mark_eV": -7.6}, "Sb 5p": {"electrons_per_atom": 5.0, "centre_eV": -1.35, "lower_mark_eV": -2.4, "upper_mark_eV": -0.5}, "As 4s": {"electrons_per_atom": 1.8, "centre_eV": -9.46, "lower_mark_eV": -9.6, "upper_mark_eV": -9.1}, "As 4p": {"electrons_per_atom": 5.0, "centre_eV": -1.31, "lower_mark_eV": -2.3, "upper_mark_eV": -0.7}, "O 2p": {"electrons_per_atom": 5.4, "centre_eV": -3.67, "lower_mark_eV": -4.2, "upper_mark_eV": -2.8}}, "shares_within_0.3_eV_of_the_valence_band_top_percent": {"Sb 5p": 49, "As 4p": 32, "Ca 3d": 12, "O 2p": 3, "the rest": 3}, "shares_within_0.3_eV_of_the_conduction_band_bottom_percent": {"Ca 3d": 87, "Sb 5p": 2, "As 4p": 2, "the rest": 10}, "shares_of_the_highest_filled_state_percent": {"Sb 5p": 50, "As 4p": 36, "Ca 3d": 9, "O 2p": 3, "the rest": 2}, "shares_of_the_lowest_empty_state_percent": {"Ca 3d": 91, "the rest": 9}}, "ground_state": {"method": "r²SCAN", "program": "our DFT code", "energy_above_hull_meV_per_atom": 1, "magnetic_order": "none"}, "run_times": {"this_property": ["Our DFT code, r²SCAN single point with density of states, 2 runs (7 atoms, 6×6×6 k-mesh, 13×13×13 k-mesh for the density of states): 18 to 19 s each on 16 vCPUs (AMD EPYC).", "Of these, the runs added for the analysis of the shells (methods run: r²SCAN) used 4.8 vCPU-minutes.", "Of these, the runs added for the analysis of the band edges (methods run: r²SCAN) used 5.1 vCPU-minutes.", "A calculation may also rest on runs that weren't added for it."]}}